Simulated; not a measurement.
{"formula": "Cu7P", "space_group": "Fm-3m", "property": "electric field gradients and quadrupole couplings", "method": {"name": "r²SCAN", "program": "dft", "known_error": "In our tests on 74 crystals, 83 quadrupole couplings of various elements lay typically 10% from the measured ones, and within 25% four times in five, though small ones can be far off."}, "notes": ["The gradients are for atoms at rest. Vzz is the tensor's principal value of largest size. A coupling is the size of eQVzz/h, for the isotope's tabulated quadrupole moment Q (Stone, IAEA, INDC(NDS)-0833, 2021). A site's number counts its element's sites in the structure's order."], "caution": "Some of these results are doubtful; see the notes after them.", "structure": {"cell": {"a": 7.185}, "sites": [["Cu", "4a", 0, 0, 0], ["Cu", "24d", 0, 0.25, 0.25], ["P", "4b", 0.5, 0.5, 0.5]], "relaxed_in": "r²SCAN", "starting_structure": "a calculated one from the Alexandria database"}, "values": {"sites": {"Cu1": {"Vzz_1e21_V_per_m2": 0.0}, "Cu2": {"Vzz_1e21_V_per_m2": 2.56, "asymmetry": 0.97, "isotope": "63Cu", "quadrupole_coupling_size_MHz": 13.6, "highest_NQR_line_MHz": 7.82}, "P": {"Vzz_1e21_V_per_m2": 0.0}}}, "ground_state": {"method": "r²SCAN", "program": "dft", "energy_above_hull_meV_per_atom": 74, "magnetic_order": "none"}, "notes_on_the_results": {"notes": ["By Löwdin's projections, Cu2's d orbitals hold 9.77 electrons, and dxy + dx²−y² − (dxz + dyz)/2 − dz² is +0.04, with z along the axis of Vzz. These counts move charge from anions to cations, so they compare only between sites with like neighbours, and to about 0.03 electron. A positive imbalance makes Vzz more positive, but uneven p orbitals, which aren't counted, often outweigh it.", "Where the asymmetry is near 1, Vzz's sign and axis say little."]}, "run_times": {"this_property": ["r²SCAN single point with electric field gradients, 2 runs (8 atoms): 11 s (2,000 k-points) and 18 s (16×16×16 k-mesh) on 4 vCPUs (AMD EPYC).", "r²SCAN single point (8 atoms, 1,024 k-points): 13 s on 4 vCPUs (Intel Xeon).", "Together these used 2.8 vCPU-minutes."]}}